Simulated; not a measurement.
{"material": "amorphous SiO₂/largely crystalline HfO₂ with an oxide layer of Pb", "family": "dipole layers between amorphous silica and largely crystalline hafnia", "design": {"dopant": "Pb", "codopant": null, "share": 50}, "added_cations_1e14_per_cm2": {"Pb": 7.26}, "method": "Learned potentials made this structure. NEP89 quenched the two films, and PET-MAD relaxed them, and then, with every mass set to 25 u, melted the middle of the stack at 5000 K, held it at 3200 K for 4.5 ps, cooled it to 1400 K in 9 ps and then to 100 K, and relaxed it. r²SCAN at 500 eV (PAW, Γ point, dipole correction) then relaxed it for up to 12 steps, towards 0.12 eV/Å. Atoms tagged 0 stayed where the potentials put them, and those tagged 2 moved as one body. The undoped stacks' and crystalline oxides' values were calculated beforehand in the DFT code, with the same PAW files. A threshold shift is the vacuum step of a blank, which is the same stack with a layer of HfO₂, less this stack's.", "check_against_measurements": "This method missed its check: for six elements, differences between mean shifts were 0.32 V off, where 0.25 was allowed and predicting no change gives 0.44. That supports a large change's direction, and not its size. The other quantities are unchecked. No measured shift was compared for Pb.", "limits": "There is no silicon channel, gate metal or fixed charge, and the layer was put at the interface by hand. The potentials have no explicit long-range electrostatics. PET-MAD's energies favour large dipoles more than r²SCAN's do, so it probably exaggerates differences between layers. The slab's free faces can set its gap. The melt's height is fixed by an assumed volume for each oxide, which the added thickness mostly repeats.", "note": "This is one small glass. Its step scatters from glass to glass by 0.6 to 1.2 V, depending on the layer, so only the mean of many is a prediction. A state's shares are as the DFT code divides it among the atoms, and another division would give other shares.", "zero_of_the_shifts": "The blank only adds HfO₂ to HfO₂, which should shift nothing, yet its vacuum step lies 0.26 ± 0.05 V from that of the stack with no layer, for an unknown cause. So the zero of these shifts is unsure by about that much, and those from the blank were mostly more negative than the measured ones.", "threshold_shift_of_all_cells_V": {"mean": -0.876, "standard_error": 0.071, "cells": 128, "mean_from_the_stack_with_no_layer": -0.611}, "r2SCAN": {"vacuum_step_hafnia_less_silica_eV": -1.019, "slab_gap_eV": 3.36, "highest_filled_state_shares": {"Si": 0.01, "O": 0.68, "Hf": 0.01, "Pb": 0.3}, "lowest_empty_state_shares": {"Si": 0.04, "O": 0.41, "Hf": 0.0, "Pb": 0.55}, "threshold_shift_V": -1.073, "largest_force_left_eV_per_angstrom": 0.111, "dopants": {"Pb": {"effective_coordination_number": 3.31, "oxygen_bond_angstrom": 2.329, "share_of_its_oxygens_on_Si": 0.43, "share_of_its_oxygens_on_Hf": 0.62}}, "Si_O_Si_bridges": 44, "oxygens_on_one_Si": 8, "O_O_bonds": 0}, "structure_from_the_learned_potentials": {"cell_angstrom": [10.5, 10.5, 30.0], "elements": "Si O Si Si Si O O O O Si O O Si O O O O O Si O O Si O O Si Si O Si O Si O O O O Si O O Si O Si O O O Si Si O Si Si Si O Si O O O Si O O O O O O O O Si O O O O O Si O O O Hf Hf Hf Hf Hf Hf O Hf O Hf O O O O O Hf Hf O O O O Hf O O O Hf O O O O O Hf O O O O Hf Hf Hf Hf O O O O O O O O Hf O Hf O O O Hf O O O O Hf O O O O Hf O Hf O O Hf O O O Pb Pb Pb O O O Pb Pb Pb O Pb Pb O O", "tags": "1111011000111011111000110010011000100100011110010011110001100100001101111212212111112121222112222111121212112122121122111121122111221122222212221111111111111111", "positions_angstrom": [[8.707, 9.258, 12.132], [8.292, 0.305, 12.231], [6.437, 8.268, 13.852], [2.638, 7.868, 9.512], [8.864, 7.868, 6.528], [10.018, 2.404, 11.995], [2.024, 7.3, 10.913], [5.533, 2.681, 6.866], [7.373, 4.471, 6.226], [2.384, 2.802, 9.081], [10.271, 9.196, 12.545], [9.264, 4.155, 10.408], [5.17, 9.407, 16.303], [10.433, 10.126, 8.757], [3.339, 0.064, 13.038], [8.814, 1.286, 9.929], [8.286, 8.592, 10.648], [3.217, 1.626, 9.832], [8.642, 7.402, 9.584], [9.747, 3.645, 5.577], [7.304, 3.575, 8.67], [9.928, 2.061, 5.957], [5.041, 8.309, 17.486], [10.101, 6.871, 10.112], [4.35, 5.27, 8.986], [6.373, 3.944, 7.376], [3.324, 9.345, 9.623], [0.784, 9.171, 7.744], [3.167, 4.187, 8.866], [0.683, 6.44, 11.278], [0.983, 4.843, 11.406], [6.188, 0.344, 5.847], [8.029, 0.079, 7.692], [1.421, 7.861, 8.43], [0.116, 3.536, 10.986], [2.064, 2.247, 7.618], [4.922, 0.519, 8.2], [4.897, 0.212, 12.586], [10.311, 8.581, 6.608], [8.949, 4.845, 6.358], [3.718, 6.763, 9.065], [10.307, 8.047, 15.083], [7.951, 8.386, 13.253], [8.416, 4.626, 9.181], [4.128, 0.306, 9.62], [1.906, 10.106, 7.061], [2.13, 1.106, 6.485], [8.563, 1.724, 11.472], [5.07, 1.144, 6.7], [5.334, 5.141, 7.717], [2.702, 9.825, 14.344], [6.412, 8.836, 15.364], [5.049, 0.299, 10.949], [7.722, 6.042, 9.718], [7.746, 10.481, 6.087], [3.649, 1.097, 5.901], [9.071, 6.394, 5.853], [5.089, 5.055, 10.402], [5.559, 1.4, 13.427], [9.815, 1.931, 7.586], [0.899, 1.515, 5.486], [5.578, 9.273, 12.903], [9.45, 4.824, 7.916], [9.256, 0.728, 8.525], [8.181, 7.773, 8.013], [7.981, 8.925, 5.647], [3.855, 9.225, 15.345], [7.352, 2.704, 11.596], [8.751, 1.072, 5.37], [0.433, 8.132, 13.608], [5.914, 6.771, 13.549], [0.997, 2.847, 9.856], [1.781, 1.09, 21.066], [7.045, 9.14, 24.201], [5.247, 7.497, 19.26], [8.795, 6.556, 23.102], [5.293, 1.304, 23.1], [3.4, 5.01, 20.381], [5.293, 6.553, 23.104], [1.618, 3.983, 20.08], [7.196, 5.054, 20.412], [7.049, 1.087, 18.745], [8.653, 2.381, 18.89], [3.422, 6.375, 18.846], [1.792, 10.434, 24.571], [6.764, 3.454, 19.374], [0.048, 5.147, 22.623], [0.028, 6.311, 18.802], [0.044, 9.142, 24.202], [1.793, 6.554, 23.107], [0.041, 10.396, 22.618], [3.602, 1.205, 18.695], [9.081, 4.006, 20.065], [3.542, 10.391, 22.616], [0.044, 3.89, 24.204], [7.045, 2.417, 22.812], [1.792, 2.74, 24.628], [5.72, 3.055, 16.634], [8.726, 7.856, 19.37], [10.498, 1.518, 18.983], [8.78, 6.386, 20.985], [8.795, 7.991, 24.629], [8.875, 2.73, 17.015], [5.293, 10.432, 24.573], [7.12, 0.056, 20.478], [0.045, 7.672, 22.812], [8.839, 5.449, 16.089], [6.7, 8.641, 20.088], [8.792, 10.433, 24.577], [3.39, 0.135, 20.345], [8.795, 1.304, 23.102], [3.544, 9.14, 24.2], [0.069, 0.013, 20.388], [1.794, 7.994, 24.63], [3.733, 8.642, 20.086], [2.015, 8.438, 13.77], [7.046, 10.39, 22.616], [3.543, 7.666, 22.815], [5.28, 6.022, 20.87], [1.555, 7.942, 17.287], [0.078, 8.406, 20.271], [5.356, 2.221, 18.345], [0.043, 2.424, 22.809], [10.254, 6.66, 16.668], [7.058, 6.381, 18.934], [7.045, 7.667, 22.813], [8.791, 5.182, 24.574], [1.814, 7.87, 19.314], [8.753, 1.241, 21.014], [9.011, 8.052, 17.482], [5.294, 2.74, 24.626], [3.54, 5.139, 22.62], [0.099, 5.222, 20.477], [5.272, 0.917, 20.885], [7.041, 5.141, 22.618], [3.543, 2.417, 22.813], [5.292, 5.182, 24.576], [3.542, 3.889, 24.204], [8.795, 2.741, 24.63], [1.791, 1.306, 23.098], [5.391, 0.408, 16.777], [5.294, 7.991, 24.627], [7.044, 3.888, 24.202], [1.794, 5.183, 24.583], [1.647, 0.204, 15.145], [4.171, 3.682, 19.222], [5.65, 7.014, 11.23], [0.27, 9.948, 16.702], [6.606, 5.166, 15.969], [1.205, 5.363, 16.134], [7.383, 3.706, 14.471], [8.809, 9.848, 19.503], [7.008, 1.521, 15.423], [9.691, 3.659, 15.105], [1.866, 2.67, 18.197], [1.707, 9.897, 19.22], [3.038, 6.52, 16.23], [5.82, 3.569, 12.778], [0.229, 6.735, 12.798], [1.83, 6.43, 20.966]]}, "structure_after_r2SCAN": {"cell_angstrom": [10.5, 10.5, 30.0], "elements": "Si O Si Si Si O O O O Si O O Si O O O O O Si O O Si O O Si Si O Si O Si O O O O Si O O Si O Si O O O Si Si O Si Si Si O Si O O O Si O O O O O O O O Si O O O O O Si O O O Hf Hf Hf Hf Hf Hf O Hf O Hf O O O O O Hf Hf O O O O Hf O O O Hf O O O O O Hf O O O O Hf Hf Hf Hf O O O O O O O O Hf O Hf O O O Hf O O O O Hf O O O O Hf O Hf O O Hf O O O Pb Pb Pb O O O Pb Pb Pb O Pb Pb O O", "tags": "1111011000111011111000110010011000100100011110010011110001100100001101111212212111112121222112222111121212112122121122111121122111221122222212221111111111111111", "positions_angstrom": [[8.624, 9.274, 12.106], [8.216, 0.32, 12.205], [6.361, 8.225, 13.838], [2.633, 7.865, 9.51], [8.864, 7.868, 6.528], [9.986, 2.399, 11.989], [2.006, 7.284, 10.899], [5.533, 2.681, 6.866], [7.373, 4.471, 6.226], [2.384, 2.802, 9.081], [10.19, 9.2, 12.497], [9.264, 4.153, 10.401], [5.009, 9.347, 16.238], [10.433, 10.126, 8.757], [3.249, 0.048, 12.961], [8.802, 1.294, 9.922], [8.236, 8.589, 10.627], [3.218, 1.622, 9.827], [8.622, 7.397, 9.578], [9.747, 3.645, 5.577], [7.304, 3.575, 8.67], [9.928, 2.061, 5.957], [4.82, 8.224, 17.386], [10.084, 6.865, 10.078], [4.35, 5.27, 8.986], [6.373, 3.944, 7.376], [3.306, 9.346, 9.609], [0.784, 9.171, 7.744], [3.167, 4.187, 8.866], [0.658, 6.427, 11.246], [0.978, 4.836, 11.393], [6.188, 0.344, 5.847], [8.029, 0.079, 7.692], [1.421, 7.861, 8.43], [0.107, 3.524, 10.987], [2.064, 2.247, 7.618], [4.922, 0.519, 8.2], [4.828, 0.139, 12.564], [10.311, 8.581, 6.608], [8.949, 4.845, 6.358], [3.718, 6.763, 9.065], [10.195, 8.038, 15.01], [7.864, 8.418, 13.236], [8.415, 4.626, 9.178], [4.12, 0.297, 9.613], [1.906, 10.106, 7.061], [2.13, 1.106, 6.485], [8.524, 1.738, 11.46], [5.07, 1.144, 6.7], [5.334, 5.141, 7.717], [2.587, 9.803, 14.255], [6.294, 8.796, 15.342], [5.041, 0.261, 10.938], [7.712, 6.034, 9.712], [7.746, 10.481, 6.087], [3.649, 1.097, 5.901], [9.071, 6.394, 5.853], [5.082, 5.03, 10.396], [5.52, 1.295, 13.413], [9.815, 1.931, 7.586], [0.899, 1.515, 5.486], [5.442, 9.167, 12.879], [9.45, 4.824, 7.916], [9.256, 0.728, 8.525], [8.181, 7.773, 8.013], [7.981, 8.925, 5.647], [3.727, 9.194, 15.247], [7.328, 2.737, 11.579], [8.751, 1.072, 5.37], [0.337, 8.122, 13.543], [5.906, 6.704, 13.53], [0.996, 2.84, 9.86], [1.52, 1.098, 20.987], [6.779, 9.134, 24.123], [5.0, 7.479, 19.191], [8.529, 6.55, 23.024], [5.027, 1.298, 23.021], [3.135, 5.003, 20.296], [5.027, 6.547, 23.025], [1.347, 3.999, 19.976], [6.941, 5.064, 20.347], [6.814, 1.104, 18.687], [8.406, 2.404, 18.86], [3.159, 6.367, 18.767], [1.526, 10.428, 24.492], [6.498, 3.455, 19.34], [-0.218, 5.141, 22.545], [-0.234, 6.32, 18.718], [-0.222, 9.136, 24.124], [1.527, 6.548, 23.028], [-0.226, 10.39, 22.54], [3.35, 1.214, 18.634], [8.819, 4.028, 20.019], [3.276, 10.385, 22.537], [-0.222, 3.884, 24.126], [6.779, 2.411, 22.734], [1.525, 2.734, 24.549], [5.504, 2.991, 16.566], [8.471, 7.866, 19.275], [10.233, 1.508, 18.901], [8.52, 6.407, 20.908], [8.529, 7.985, 24.551], [8.631, 2.849, 17.0], [5.027, 10.426, 24.494], [6.857, 0.059, 20.406], [-0.221, 7.666, 22.733], [8.609, 5.53, 15.913], [6.426, 8.652, 19.99], [8.526, 10.427, 24.498], [3.131, 0.136, 20.276], [8.529, 1.298, 23.023], [3.278, 9.134, 24.122], [-0.187, 0.006, 20.315], [1.528, 7.988, 24.552], [3.498, 8.649, 19.987], [1.919, 8.41, 13.68], [6.78, 10.384, 22.538], [3.277, 7.66, 22.736], [5.018, 6.018, 20.792], [1.341, 7.955, 17.219], [-0.175, 8.416, 20.184], [5.108, 2.224, 18.297], [-0.223, 2.418, 22.731], [10.04, 6.662, 16.602], [6.817, 6.371, 18.853], [6.779, 7.661, 22.734], [8.525, 5.176, 24.495], [1.573, 7.878, 19.239], [8.491, 1.252, 20.936], [8.826, 8.098, 17.403], [5.028, 2.734, 24.548], [3.274, 5.133, 22.542], [-0.158, 5.242, 20.4], [5.01, 0.93, 20.81], [6.775, 5.135, 22.54], [3.277, 2.411, 22.734], [5.026, 5.176, 24.498], [3.276, 3.883, 24.125], [8.529, 2.735, 24.551], [1.525, 1.3, 23.02], [5.217, 0.336, 16.745], [5.028, 7.985, 24.548], [6.778, 3.882, 24.123], [1.528, 5.177, 24.504], [1.508, 0.172, 15.032], [3.915, 3.703, 19.124], [5.637, 6.973, 11.237], [0.091, 9.942, 16.58], [6.386, 5.116, 15.889], [0.97, 5.313, 16.164], [7.201, 3.648, 14.429], [8.541, 9.846, 19.455], [6.871, 1.463, 15.47], [9.485, 3.679, 15.061], [1.595, 2.657, 18.102], [1.462, 9.901, 19.158], [2.817, 6.477, 16.192], [5.699, 3.472, 12.736], [0.137, 6.725, 12.741], [1.568, 6.44, 20.889]]}, "run_times": ["melt and quench of 2 cells with the learned potential PET-MAD, 64 runs (160 atoms): 1,930 to 5,071 s each on 4 vCPUs (AMD EPYC, Intel Xeon).", "r²SCAN relaxation, 128 runs (160 atoms): 90 to 915 s each on 16 vCPUs (AMD EPYC, Intel Xeon).", "HSE06 single point, 4 runs (160 atoms): 415 to 471 s each on 16 vCPUs (AMD EPYC)."]}